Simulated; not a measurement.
{"formula": "Mo5SiB2", "space_group": "I4/mcm", "property": "surface energy and work function", "of": {"face": "(0 0 1)", "terminations": ["Si, with 2 Mo at 1.23 Å beneath it as cut", "2 Mo, with MoB2 at 1.54 Å beneath it as cut"]}, "method": {"name": "r²SCAN on a slab", "program": "dft", "known_error": "In our r²SCAN tests, work functions were 0.2 eV too low on average and up to 0.7 (37 faces of 16 crystals), and five elements' mean surface energies within 21% of measurement; compounds' are untested."}, "notes": ["The surface stress is rough: in our test on one face of a metal, it went from 0.8 to 1.9 N/m with the mesh and the thickness.", "The cut breaks 33.1 Mo–Mo (2.86 to 3.17 Å) and 27.6 Mo–Si (2.56 to 2.77 Å) bonds per nm², for the two new faces together.", "The slab's two sides differ, so its energy and stress are their means, and any pair of numbers is in the order of the terminations.", "The slab is bare and stoichiometric. A learned potential (PET-OMat) chose its cut and starting positions, from which r²SCAN relaxed it, with its middle held. A reconstruction may have been missed, and no other thickness was tried."], "structure": {"cell": {"a": 6.021, "c": 11.098}, "sites": [["Mo", "4c", 0, 0, 0], ["Mo", "16l", 0.1653, 0.6653, 0.1389], ["Si", "4a", 0, 0, 0.25], ["B", "8h", 0.3804, 0.8804, 0]], "relaxed_in": "r²SCAN", "starting_structure": "a measured one from the Crystallography Open Database", "slab": {"atoms": 32, "thickness_A": 11.1, "surface_cell": {"a": 6.02, "b": 6.02, "gamma": 90.0}}}, "values": {"mean_surface_energy_J_per_m2": 2.85, "work_function_eV": [4.82, 4.03], "mean_tensile_surface_stress_averaged_over_directions_N_per_m": 1.9, "outer_atoms_move_out_from_slab_middle_A": [{"Si": -0.05}, {"Mo": -0.11}]}, "ground_state": {"method": "r²SCAN", "program": "dft", "energy_above_hull_meV_per_atom": 3, "magnetic_order": "none"}, "notes_on_the_results": {"notes": ["Another cut of this face gives 2.83 J/m²."]}, "run_times": {"this_property": ["The learned potential PET-OMat, first guess at the structure, which DFT may not use (16 atoms): 9 s on 4 vCPUs (AMD EPYC).", "The learned potential PET-OMat, screening and relaxations of candidate slabs, 3 runs (at most 112 atoms): from 71 s (1 face) to 2.9 min (13 faces) on 16 vCPUs (AMD EPYC), summing to 5.5 min.", "r²SCAN relaxation in a fixed cell (32 atoms, 36 k-points, cell with vacuum, 5 steps): 72 s on 4 vCPUs (Intel Xeon 6975P-C).", "r²SCAN relaxation in a fixed cell, 6 runs (cell with vacuum): from 26 s (64 atoms, 25 k-points, 6 steps) to 3.6 min (96 atoms, 18 k-points, 7 steps) on 16 vCPUs (AMD EPYC), summing to 9.1 min.", "r²SCAN single point, 2 runs: 38 s (32 atoms, 81 k-points, cell with vacuum) and 53 s (16 atoms, 972 k-points) on 4 vCPUs (Intel Xeon 6975P-C).", "r²SCAN single point, 10 runs: from 19 s (16 atoms, 1,024 k-points) to 3.7 min (96 atoms, 32 k-points, cell with vacuum) on 16 vCPUs, summing to 14 min.", "r²SCAN single point (32 atoms, 588 k-points): 5 s on one H100 GPU.", "Together these used 7.9 vCPU-hours and 5 s of an H100.", "These runs were for 7 cuts of its faces together."]}}